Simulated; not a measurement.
{"step": "CH3CC* → CH2CC* + H*", "face": "RhAl(110)", "about": "Part of a network of reactions for the thermal atomic layer deposition of RhAl on itself. The slab was cut from the crystal at rev-vdW-DF2's lattice (a = 2.990 Å), and is 6.4 Å thick, with its lowest 50% of atoms held and Al and Rh outermost. In rev-vdW-DF2 it had the lowest surface energy of 8 endings of 5 low-index faces that aren't polar, each in its smallest cell, at chemical potentials midway between those of the film's equilibria with its two neighbouring solids. In rev-vdW-DF2's tests of this slab with Cl, CO and an adatom, a finer k-mesh than the energies' moved an energy of adsorption by up to 0.04 eV (2.3%), a wider cell (where the site was the same) by 0.009 eV (0.5%), and more held layers by 0.06 eV (3.7%), where the percentages are of those energies' mean size.", "method": "Plane-wave PAW DFT in our DFT code. rev-vdW-DF2 made the structures and vibrations, from starts that learned potentials proposed, and r²SCAN+rVV10, optB88-vdW and RPBE are single points on those structures. optB88-vdW is close kin to rev-vdW-DF2, so their agreement shows little, and RPBE has no dispersion, so it binds large fragments too weakly. A star marks what is adsorbed. Each fragment is alone in its cell on a clean face, where a film that grows is crowded and rough. Energies are electronic, with no zero-point energy unless they say so. The slab is Al32Rh32, with its lowest 32 atoms held, in a cell of 1.01 nm² by 25 Å, with a dipole correction. Its k-mesh is 2×2 shifted for structures and 3×3 for energies, which are extrapolated from a Gaussian smearing of 0.2 eV. Each energy had a search for lower electronic states. rev-vdW-DF2's also tested for a magnet, and the other methods have spin only where it found one. Wavenumbers are with the slab held still, so by the reduced mass the stretch of a bond to one of its atoms is too low, by up to about half where that atom is much the lighter. Reactants and products are each at their lowest found, and apart, from runs that aren't among those timed here. Atoms count as bonded within 1.22 times the sum of their covalent radii plus 0.1 Å, and hollows of different stacking aren't told apart.", "search": "The learned potential PET-MAD began 18 scans and 40 guesses with the bonds half made, and refined the lowest, which it also tried at 24 other places. Another learned potential climbed from 32 copies of the lowest tops. DFT tried 4 of the lowest paths, and a lower one may exist. Moves between sites and conformers are taken to be faster than the step. One calculator jumped between all these structures, which is the likely cause of any warning on its trajectory's energy.", "known_errors": ["Against 15 barriers of small molecules on Ru, Rh, Ir and NiAl, derived from measurements (three are those of functionals that match molecular beams, one of them RPBE), the mean absolute error was 0.41 eV (46% of the mean size) in rev-vdW-DF2, 0.50 (55%) in r²SCAN+rVV10, 0.35 (39%) in optB88-vdW and 0.16 (18%) in RPBE. On average rev-vdW-DF2 put the 7 from the gas 0.56 eV (77%) too low, the 5 splittings on the surface 0.29 eV (31%) too low and the 3 recombinations 0.28 eV (22%) too high. In rev-vdW-DF2, 29 differences between them of over 0.2 eV (0.87 on average) were 58% off, and 86% had the right sign. So rev-vdW-DF2 missed our pass mark (0.2 eV and 25%, with differences under 50% off and 85% right in sign). RPBE met it. Trends between faces are barely tested. No measured case had a halogen, a precursor or a large ligand, or was on Mo or a silicide.", "A random 162 steps were searched again on PET-MAD alone, about three times as hard and from another seed. In rev-vdW-DF2 its top was over 0.1 eV lower (about 14% of a typical barrier) in 24, and that much higher in 11. Only 10 of the lower ones were converged saddles that lead to the products, and those were at most 0.5 eV lower.", "As a test of the program alone, VASP made r²SCAN+rVV10 single points on the same structures for 1099 steps of smaller fragments without spin. Its barriers differed from our DFT code's by a mean 0.004 eV (0.6% of their mean size), and by at most 0.03."], "outcome": "The top is a saddle that was converged on DFT's forces, with a negative curvature along its mode. DFT relaxations from its two sides gave the structures before and after it. Those could stop at 0.05 eV/Å, so either may be a shelf and no true minimum.", "top_above_the_reactants_eV": {"rev-vdW-DF2": 1.2, "r²SCAN+rVV10": 1.27, "optB88-vdW": 1.27, "RPBE": 1.29, "range": "0.09 eV, 7% of their mean size (0.07 eV without RPBE)"}, "reaction_energy_eV": {"rev-vdW-DF2": 0.47, "r²SCAN+rVV10": 0.4, "optB88-vdW": 0.57, "RPBE": 0.62, "range": "0.22 eV, 43% of their mean size (0.17 eV without RPBE)", "signs": "agree"}, "rates": {"about": "By transition-state theory, at kT/h over the highest in free energy of the top and the two sides, with no tunnelling, diffusion or count of equivalent paths. Where two fragments meet, a constant is per site, and is to be multiplied by both coverages. The adsorbate's atoms vibrate harmonically on a rigid slab, with imaginary modes and those under 50 cm⁻¹ raised to that, which understates the entropy of what is loosely bound.", "°C": [200, 300, 400], "forward": {"rev-vdW-DF2_zero_point_change_to_the_top_eV": -0.2, "rev-vdW-DF2_prefactor_over_the_top_at_300_°C_per_s": "3.2e+12", "log10_rate_constant_per_s": {"rev-vdW-DF2": [1.8, 3.7, 5.1], "r²SCAN+rVV10": [1.1, 3.1, 4.6], "optB88-vdW": [1.1, 3.1, 4.6], "RPBE": [0.9, 3.0, 4.5], "range": [0.9, 0.7, 0.6], "range_without_RPBE": [0.7, 0.6, 0.5]}}, "backward": {"rev-vdW-DF2_zero_point_change_to_the_top_eV": -0.04, "rev-vdW-DF2_prefactor_over_the_top_at_300_°C_per_s": "1.1e+13", "log10_rate_constant_per_s": {"rev-vdW-DF2": [5.6, 6.9, 7.9], "r²SCAN+rVV10": [4.1, 5.7, 6.8], "optB88-vdW": [5.9, 7.2, 8.1], "RPBE": [6.3, 7.5, 8.4], "range": [2.2, 1.8, 1.6], "range_without_RPBE": [1.8, 1.5, 1.3]}}}, "in_rev-vdW-DF2": {"apart": {"CH3CC*": "C to 1 Al and 2 Rh (×2)", "CH2CC*": "C to 2 Al and 1 Rh (×2); C to 1 Rh", "H*": "H to 1 Al and 2 Rh"}, "along_the_path": {"before": {"eV_against_the_top_on_the_structures_mesh": -1.11, "parting_C3–H5_Å": 1.1, "bonded": "C to 1 Al and 2 Rh; C to 1 Al and 1 Rh"}, "top": {"eV_against_the_top_on_the_structures_mesh": 0.0, "parting_C3–H5_Å": 1.75, "bonded": "C to 1 Al and 2 Rh; C to 1 Al and 1 Rh; H to 1 Rh"}, "after": {"eV_against_the_top_on_the_structures_mesh": -0.56, "parting_C3–H5_Å": 4.65, "bonded": "C to 1 Al and 2 Rh; C to 1 Rh; H to 1 Rh"}}, "at_the_top": {"bonds_to_the_slab_Å": {"C1–Rh(s)": [1.99, 2.24], "C1–Al(s)": [2.15], "C2–Rh(s)": [2.31], "C2–Al(s)": [2.51], "H5–Rh(s)": [1.77]}, "own_bonds_Å": {"C1–C2": 1.31, "C2–C3": 1.39, "C3–H4": 1.09, "C3–H6": 1.09}, "bader_charge_e": -0.97, "bader_charges_e": {"C1": -0.61, "C2": -0.3, "C3": -0.03, "H4": 0.05, "H5": -0.14, "H6": 0.07}, "work_function_eV": {"clean": 5.05, "with_it": 4.75}, "d_band_centre_of_the_bonded_atoms_when_clean_eV": -1.61, "largest_move_of_a_slab_atom_Å": 0.18, "wavenumbers_cm-1": "570i 119 210 259 288 341 432 460 485 756 792 973 1006 1079 1407 1711 3017 3104", "structure_Å": "C1 0.00 0.00 1.29; C2 -0.27 -1.14 1.86; C3 0.12 -2.27 2.58; H4 -0.61 -3.04 2.84; H5 1.01 -3.04 1.29; H6 0.98 -2.19 3.25; Al(s) 1.30 -1.01 -0.09; Rh(s) -1.50 -0.94 -0.08; Rh(s) 0.18 1.43 -0.09; Rh(s) 1.98 -3.45 -0.13"}}, "run_times": ["a search for a fragment's poses with the learned potential PET-MAD (70 atoms): 746 s on 16 vCPUs (Intel Xeon).", "a search for a step's saddles with the learned potential PET-MAD (70 atoms): 382 s on 16 vCPUs (AMD EPYC).", "rev-vdW-DF2 search for a saddle and its ends in our DFT code, with the learned potential PET-MAD choosing the steps, 2 runs (70 atoms): 226 to 869 s each on 16 vCPUs (AMD EPYC).", "rev-vdW-DF2 relaxation of a slab in our DFT code (64 atoms): 21 s on 16 vCPUs (AMD EPYC).", "rev-vdW-DF2 single point on a slab in our DFT code, with a search for lower electronic states, 3 runs (64 to 70 atoms): 12 to 160 s each on 16 vCPUs (AMD EPYC).", "r²SCAN+rVV10 single point on a slab in our DFT code, with a search for lower electronic states, 2 runs (64 to 70 atoms): 72 to 241 s each on 16 vCPUs (AMD EPYC, Intel Xeon).", "optB88-vdW single point on a slab in our DFT code, with a search for lower electronic states, 2 runs (64 to 70 atoms): 21 to 30 s each on 16 vCPUs (AMD EPYC).", "RPBE single point on a slab in our DFT code, with a search for lower electronic states, 2 runs (64 to 70 atoms): 18 to 25 s each on 16 vCPUs (AMD EPYC).", "searches for saddles and their ends with a learned potential, and not DFT (70 atoms): 11 s on one shared H100.", "rev-vdW-DF2 force constants of an adsorbate by finite differences in our DFT code (70 atoms): 314 s on 16 vCPUs (AMD EPYC)."]}